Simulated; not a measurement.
{"formula": "Bi2TeSe2", "space_group": "R-3m", "property": "a calculation that gave no result", "of": {"calculation": "the electrons' response", "settings": {"functional": "hse06"}}, "method": {"name": "the electrons' response in HSE06, for the crystal as relaxed in r²SCAN+rVV10", "program": "dft"}, "notes": ["The remaining notes are on the crystal's structure and ground state.", "The ground state's two gaps alone don't show whether spin–orbit coupling has inverted the bands.", "Without spin–orbit coupling, the gap in r²SCAN+rVV10 of a compound of Pb, Bi or Po can be far wider than the real one, as it is in PbTe and Bi₂Te₃.", "With spin–orbit coupling a gap in r²SCAN+rVV10 is usually too narrow, unless the bands are inverted, so it needn't be nearer the real one than the gap without."], "caution": "The crystal's structure or ground state is in some doubt; see the notes after the results.", "structure": {"cell": {"a": 4.235, "c": 29.878}, "sites": [["Bi", "6c", 0, 0, 0.4043], ["Te", "3a", 0, 0, 0], ["Se", "6c", 0, 0, 0.2122]], "relaxed_in": "r²SCAN+rVV10", "starting_structure": "a calculated one from the Materials Project"}, "ground_state": {"method": "r²SCAN+rVV10", "program": "dft", "energy_above_hull_meV_per_atom": 41, "magnetic_order": "none"}, "notes_on_the_results": {"notes": ["It was stopped before it finished.", "The remaining notes are on the crystal's structure and ground state.", "Another structure of this formula, one from the Materials Project in space group R3m, lies 40 meV per atom below the crystal."]}, "run_times": {"this_calculation": ["HSE06 single point (5 atoms, 50 k-points): 27 s on 16 vCPUs (AMD EPYC).", "HSE06 DFPT permittivity and Born charges with their ground state (5 atoms, 50 k-points): 3.3 min on 16 vCPUs (AMD EPYC).", "HSE06 DFPT permittivity and Born charges with their ground state, unfinished (5 atoms, 256 k-points): 5.0 h on 16 vCPUs (AMD EPYC).", "Together these used 81 vCPU-hours."]}}